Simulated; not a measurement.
{"formula": "C3H5N5O", "space_group": "P2_1/c", "property": "relaxed structure and formation energy", "method": {"name": "r²SCAN+rVV10", "program": "dft", "known_error": "On molecular and organic crystals with hydrogen in our tests, none with a Hubbard U, it put 14 formation energies 0.1 eV per atom below their measured enthalpies, and made volumes 5% too small, on average. Its competing phases and elements may have used any of our builds. Put on one zero, their energies agreed within 0.13 meV per atom in nine of ten, but about one magnetic run in fifty ended in another state."}, "notes": ["The hull is built from a list of measured and predicted phases of these elements, in the same method. Most of those were relaxed by a learned potential and then loosely by DFT, which in a few left the potential's cell as it was.", "The formation energy leaves out zero-point energy, which matters with so much hydrogen, and in our tests those of compounds rich in N–H bonds lay 0.06 to 0.19 eV per atom below their measured enthalpies.", "The cohesive energy is relative to free atoms, and not to free molecules.", "An organic compound can lie far above the hull and still keep, since its bonds change only over high barriers.", "The groups are judged by their atoms' distances, and leave out bonds to metals.", "A label such as C1 counts that element's sites, in the structure's order.", "The formation energy is relative to graphite, H₂ molecules, O₂ molecules and N₂ molecules.", "Our list of phases has no other structure of this formula, so none was compared.", "In a crystal of molecules, the gap in r²SCAN+rVV10 was typically 35 to 45% narrower than by G₀W₀ in our tests."], "values": {"formation_energy_eV_per_atom": -0.298, "energy_above_hull_meV_per_atom": 77, "cohesive_energy_eV_per_atom": 4.7, "band_gap_eV": 3.94, "gap_is_direct": true, "least_direct_gap_eV": 3.94, "density_g_per_cm3": 1.68, "volume_Å3_per_atom": 8.99, "magnetic_order": "none", "covalent_groups_of_non_metals_per_formula_unit": {"C3H5N5O": 1}, "dimensions_of_bonding": 0, "is_polar": false, "nearest_neighbours_Å": {"H–N": 1.01, "C–N": 1.17, "C–O": 1.24}, "neighbours": {"C1": "2 N at 1.17 and 1.30 Å (173° apart)", "C2": "3 N (1 at 1.32, 1 at 1.34 and 1 at 1.36 Å)", "C3": "1 O at 1.24 Å and 2 N at 1.33 and 1.39 Å", "H1": "1 N at 1.01 Å, facing 1 O at 2.04 Å (N–H···O 147°)", "H2 and H3": "1 N at 1.02 to 1.03 Å, facing 1 N at 1.94 to 1.95 Å (N–H···N 168 to 178°)", "H4 and H5": "1 N at 1.01 to 1.02 Å, facing 1 O at 1.87 to 1.96 Å (N–H···O 126 to 165°)", "O": "1 C at 1.24 Å", "N1 and N5": "2 H at 1.01 to 1.02 Å (118 to 119° apart) and 1 C at 1.32 to 1.33 Å", "N2": "2 C at 1.30 and 1.34 Å (121° apart)", "N3": "1 H at 1.03 Å and 2 C at 1.36 and 1.39 Å (C–N–C 126°)", "N4": "1 C at 1.17 Å"}, "lowest_mixture_of_other_formulas": [{"formula": "NH4CH2O2N", "space_group": "Ibam", "share_of_atoms": 0.393, "formation_energy_eV_per_atom": -0.731, "structure_is_from": "the Materials Project"}, {"formula": "C3H6N6", "space_group": "P2_1/c", "share_of_atoms": 0.357, "formation_energy_eV_per_atom": -0.23}, {"formula": "N2", "space_group": "P4_2/mnm", "share_of_atoms": 0.143, "formation_energy_eV_per_atom": -0.047, "structure_is_from": "the Materials Project"}, {"formula": "C", "share_of_atoms": 0.107}], "energy_above_that_mixture_meV_per_atom": 77}, "measured": ["Measured at an unlisted temperature: a = 4.767 Å, b = 9.653 Å, c = 11.983 Å and β = 105.46° (Zeitschrift für Naturforschung B 60, 377, 2005; COD 7222506). The relaxed volume is 5.3% smaller. In the measured cell, the relaxed fractional coordinates put every atom but H within 0.09 Å of its measured place, and every H within 0.22 Å. A measured place of H is often rough, above all where it was found with X-rays, which hardly see H and put it too near the atom that it is bonded to.", "Measured: volume 9.49 Å³/atom (diffraction)."], "structure": {"cell": {"a": 4.714, "b": 9.59, "c": 11.639, "beta": 106.87}, "sites": [["C", "4e", 0.1998, 0.2257, 0.3736], ["C", "4e", 0.261, 0.5115, 0.871], ["C", "4e", 0.2645, 0.7336, 0.3883], ["H", "4e", 0.0995, 0.1506, 0.0759], ["H", "4e", 0.0454, 0.6221, 0.9673], ["H", "4e", 0.1531, 0.5314, 0.3951], ["H", "4e", 0.4784, 0.0793, 0.2618], ["H", "4e", 0.5163, 0.6014, 0.779], ["O", "4e", 0.4762, 0.715, 0.3467], ["N", "4e", 0.1029, 0.6307, 0.414], ["N", "4e", 0.1415, 0.1017, 0.4055], ["N", "4e", 0.1839, 0.6334, 0.9142], ["N", "4e", 0.2352, 0.1575, 0.8525], ["N", "4e", 0.4381, 0.5101, 0.8019]], "relaxed_in": "r²SCAN+rVV10", "before_relaxation": {"source": "a measured one from the Crystallography Open Database", "space_group": "P2_1/c", "cell": {"a": 4.767, "b": 9.653, "c": 11.983, "beta": 105.46}, "sites": [["C", "4e", 0.2048, 0.2293, 0.3763], ["C", "4e", 0.2587, 0.5059, 0.8719], ["C", "4e", 0.2611, 0.7397, 0.3849], ["H", "4e", 0.0669, 0.155, 0.0769], ["H", "4e", 0.0669, 0.6217, 0.9539], ["H", "4e", 0.1443, 0.552, 0.3953], ["H", "4e", 0.4701, 0.0752, 0.2731], ["H", "4e", 0.498, 0.5897, 0.781], ["O", "4e", 0.4678, 0.7219, 0.3425], ["N", "4e", 0.1037, 0.6369, 0.4114], ["N", "4e", 0.1437, 0.105, 0.4092], ["N", "4e", 0.1796, 0.6285, 0.9117], ["N", "4e", 0.2432, 0.1559, 0.8544], ["N", "4e", 0.4325, 0.5037, 0.8032]]}}, "notes_on_the_results": {"notes": ["DFT reaches this structure both by itself and after a learned potential has taken the relaxation's first steps. No distortion of lower symmetry was looked for, except any that an order of spins or orbitals brings, so the crystal may be unstable against one.", "Its volume ends 5% smaller than in the measured structure from which it began. The calculation leaves out thermal and zero-point expansion.", "The strongest bonds, judged by their lengths, form separate C₃H₅ON₅ groups, and the shortest contact between those is H–O at 1.87 Å. Between atoms other than H it is O–N at 2.87 Å.", "The relaxed crystal is itself among the listed phases, one from the Materials Project, and the Materials Project or the COD lists a sample in its space group.", "No moments survive from a start with parallel spins.", "The band gap is direct, at the zone-boundary point k = (0.5, 0, 0). Here k is in the reciprocal axes of the conventional cell."]}, "run_times": {"relaxation_and_ground_state": ["The learned potential PET-MAD, first guess at the structure, which DFT may not use (56 atoms): 21 s on 4 vCPUs (AMD EPYC).", "r²SCAN+rVV10 single point, 2 runs (56 atoms, 20 k-points, spin-polarised): 10 to 11 s each on 16 vCPUs (AMD EPYC).", "r²SCAN+rVV10 relaxation, 4 runs (56 atoms): from 10 s (12 k-points, 5 steps) to 27 s (20 k-points, 12 steps) on 16 vCPUs (AMD EPYC), summing to 66 s.", "r²SCAN+rVV10 single point with band energies, 3 runs (56 atoms, 20 k-points): from 8 s (bands at 10 k-points) to 20 s (bands at 75 k-points) on 16 vCPUs (AMD EPYC), summing to 38 s.", "Together these used 35 vCPU-minutes."]}}